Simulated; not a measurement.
{"formula": "La2MgO4", "space_group": "Cmce", "property": "Seebeck coefficient against doping and temperature", "of": {"carriers": "electrons"}, "method": {"name": "Boltzmann equation at a constant relaxation time, on r²SCAN's bands with spin–orbit coupling", "program": "The DFT code and BoltzTraP2 26.3.1", "known_error": "In our only tests with gaps over 1 eV in r²SCAN, on three oxides and TiCoSb, whose gaps reach 2.2 eV, it fell short of all 14 measured coefficients, typically by a third."}, "notes": ["BoltzTraP2 interpolated the bands from 163 k-points that symmetry leaves distinct, and misses further points near the edges by about 1 meV.", "Each mass is that of one parabolic band with as many electrons and the same conductivity or Seebeck coefficient.", "The values without an axis are for grains of all orientations side by side.", "While one sign of carrier conducts, the coefficient depends on how the relaxation time changes with energy, and not on its length. The second set of values has scattering in proportion to the density of states, which in doped crystals missed measurements by more, nearly always falling short, and sometimes had the wrong sign.", "The highest power factor is sought among the dopings of 10¹⁷ to 10²¹ per cm³ that give the coefficient the carriers' own sign, and leave the Fermi level within 0.5 eV of the gap.", "Doping only moves the Fermi level in the static crystal's bands, which is crude at 10²¹ per cm³. Phonon drag and polarons are left out, and whether the crystal can be so doped or so heated isn't calculated.", "The remaining notes are on the crystal's structure and ground state.", "The gap in r²SCAN is typically 20 to 30% too narrow, by our tests."], "values": {"net_doping_per_cm3": [1e+18, 1e+19, 1e+20, 1e+21], "seebeck_coefficient_microvolt_per_K": {"300 K": [-507, -310, -131, -30], "600 K": [-592, -394, -203, -57], "900 K": [-641, -443, -248, -81]}, "seebeck_coefficient_with_scattering_by_density_of_states_microvolt_per_K": {"300 K": [-462, -268, -100, -13], "600 K": [-549, -352, -165, -25], "900 K": [-596, -398, -205, -41]}, "seebeck_coefficient_by_axis_microvolt_per_K": {"a": {"300 K": [-506, -310, -130, -30], "600 K": [-592, -394, -203, -61], "900 K": [-642, -444, -250, -88]}, "b": {"300 K": [-516, -319, -138, -28], "600 K": [-600, -403, -210, -44], "900 K": [-642, -444, -248, -55]}, "c": {"300 K": [-504, -308, -129, -30], "600 K": [-589, -392, -201, -59], "900 K": [-639, -441, -247, -86]}}, "conductivity_over_relaxation_time_1e18_per_ohm_m_s": {"300 K": [0.028, 0.28, 2.8, 26], "600 K": [0.028, 0.28, 2.8, 25], "900 K": [0.027, 0.27, 2.7, 24]}, "conductivity_over_relaxation_time_by_axis_1e18_per_ohm_m_s": {"a": {"300 K": [0.03, 0.3, 3.0, 27], "600 K": [0.029, 0.29, 2.9, 27], "900 K": [0.029, 0.29, 2.8, 26]}, "b": {"300 K": [0.014, 0.14, 1.5, 15], "600 K": [0.015, 0.15, 1.5, 14], "900 K": [0.015, 0.15, 1.5, 12]}, "c": {"300 K": [0.04, 0.4, 4.0, 35], "600 K": [0.039, 0.39, 3.9, 34], "900 K": [0.038, 0.38, 3.7, 33]}}, "fermi_level_above_the_conduction_band_bottom_eV": {"300 K": [-0.09, -0.02, 0.06, 0.33], "600 K": [-0.23, -0.11, 0.03, 0.32], "900 K": [-0.39, -0.21, -0.02, 0.3]}, "conductivity_mass_in_electron_masses": {"300 K": [1.0, 1.0, 1.0, 1.1], "600 K": [1.0, 1.0, 1.0, 1.1], "900 K": [1.0, 1.0, 1.1, 1.2]}, "seebeck_mass_in_electron_masses": {"300 K": [1.1, 1.1, 1.1, 0.99], "600 K": [1.1, 1.1, 1.1, 0.96], "900 K": [1.0, 1.0, 1.0, 0.94]}, "highest_power_factor_over_relaxation_time_1e10_W_per_m_K2_s": {"300 K": 4.8, "600 K": 13, "900 K": 21}, "doping_at_that_power_factor_per_cm3": {"300 K": 9e+19, "600 K": 2e+20, "900 K": 3e+20}, "seebeck_coefficient_at_that_power_factor_microvolt_per_K": {"300 K": -136, "600 K": -143, "900 K": -152}, "gap_of_these_bands_eV": 3.61}, "structure": {"cell": {"a": 5.51, "b": 12.469, "c": 5.601}, "sites": [["La", "8f", 0, 0.1375, 0.4891], ["Mg", "4a", 0, 0, 0], ["O", "8e", 0.25, 0.4861, 0.25], ["O", "8f", 0, 0.1776, 0.0559]], "relaxed_in": "r²SCAN", "starting_structure": "a calculated one from the Alexandria database"}, "ground_state": {"method": "r²SCAN", "program": "dft", "energy_above_hull_meV_per_atom": 35, "magnetic_order": "none"}, "notes_on_the_results": {"notes": ["The bands have a gap of 3.61 eV, against a gap of 3.63 eV without spin–orbit coupling. r²SCAN puts empty f bands too low and filled ones too high, so these results would be unreliable if the narrow f bands of La lay near a band edge, which this calculation doesn't tell.", "Within 0.3 eV of their bottom, the conduction bands have minima at the zone-boundary point k = (0, 1, 0) (one valley). Here k is in the reciprocal axes of the conventional cell. Valleys with a barrier of under 15 meV between them count as one."]}, "run_times": {"this_property": ["r²SCAN+SOC single point with band energies, 3 runs (14 atoms, 48 k-points): from 13 s (bands at 21 k-points) to 29 s (bands at 128 k-points) on 16 vCPUs (AMD EPYC), summing to 57 s.", "BoltzTraP2, band interpolation and Boltzmann transport (14 atoms, 15 bands, 163 irreducible k-points): 8 s on 4 vCPUs (Intel Xeon).", "BoltzTraP2, band interpolation and search for valleys (14 atoms, 15 bands, 163 irreducible k-points): 3 s on 4 vCPUs (Intel Xeon).", "Together these used 16 vCPU-minutes."]}}